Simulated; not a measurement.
{"series": "Ions by the loss of OMe from GaH₃₋ₙ(OMe)ₙ, in the gas", "what_changes": "the number of H ligands that OMe replaces, n", "about": "These values are gathered from the members' own records, and the series may have further members that aren't given here. A pair of members is compared in the methods that have both. The methods disagree on it if two put it in opposite orders, each by more than any stated margin, and it's otherwise too close to tell if one is within that margin. Signs are counted likewise. A percentage is null where the mean size is within the margin. Agreement between methods doesn't show that they're right.", "quantities": [{"quantity": "the threshold at 0 K of dissociative attachment, with the electron on what is lost, in eV", "methods_and_checks": ["A threshold is the least energy that an electron has to bring for the parts at rest, with no barrier or resonance calculated, and a negative one means that the step gives out energy. Single points in PySCF, in a triple-zeta basis with diffuse functions (quadruple zeta for CCSD(T)), on ωB97X-D3(BJ) structures, with a shared spin–orbit shift and, unless the value is vertical, zero-point energy. A member may never have been made. Each ion has the lowest form that any start reached. Other isomers weren't searched for, and may lie lower. Thresholds of attachment aren't checked against measurements."], "members": [{"member": "e⁻ + GaH2(OMe) → GaH2 + OCH3⁻", "ωB97M-V": 2.48, "PBE0-D3(BJ)": 2.42, "r²SCAN-D4": 2.41, "B2GP-PLYP-D3(BJ)": 2.58, "CCSD(T)": 2.59}, {"member": "e⁻ + GaH(OMe)2 → GaH(OMe) + OCH3⁻", "ωB97M-V": 2.34, "PBE0-D3(BJ)": 2.25, "r²SCAN-D4": 2.21, "B2GP-PLYP-D3(BJ)": 2.42, "CCSD(T)": 2.46}, {"member": "e⁻ + Ga(OMe)3 → Ga(OMe)2 + OCH3⁻", "ωB97M-V": 2.18, "PBE0-D3(BJ)": 2.08, "r²SCAN-D4": 2.01, "B2GP-PLYP-D3(BJ)": 2.26, "CCSD(T)": 2.35}], "agreement": {"margin": 0.05, "all methods": {"on_each_member's_sign": {"agree": 3, "disagree": 0}, "on_each_pair's_order": {"agree": 3, "disagree": 0}}, "PBE0-D3(BJ) against ωB97M-V": {"on_each_member's_sign": {"agree": 3, "disagree": 0}, "on_each_pair's_order": {"agree": 3, "disagree": 0}, "mean_difference": -0.0833, "mean_absolute_difference_as_percent_of_the_mean_size": 3.6, "mean_absolute_difference_in_changes_between_members_as_percent_of_their_mean_size": 13.3}, "r²SCAN-D4 against ωB97M-V": {"on_each_member's_sign": {"agree": 3, "disagree": 0}, "on_each_pair's_order": {"agree": 3, "disagree": 0}, "mean_difference": -0.123, "mean_absolute_difference_as_percent_of_the_mean_size": 5.3, "mean_absolute_difference_in_changes_between_members_as_percent_of_their_mean_size": 33.3}, "B2GP-PLYP-D3(BJ) against ωB97M-V": {"on_each_member's_sign": {"agree": 3, "disagree": 0}, "on_each_pair's_order": {"agree": 3, "disagree": 0}, "mean_difference": 0.0867, "mean_absolute_difference_as_percent_of_the_mean_size": 3.7, "mean_absolute_difference_in_changes_between_members_as_percent_of_their_mean_size": 6.7}, "CCSD(T) against ωB97M-V": {"on_each_member's_sign": {"agree": 3, "disagree": 0}, "on_each_pair's_order": {"agree": 3, "disagree": 0}, "mean_difference": 0.133, "mean_absolute_difference_as_percent_of_the_mean_size": 5.7, "mean_absolute_difference_in_changes_between_members_as_percent_of_their_mean_size": 20.0}}}, {"quantity": "the threshold at 0 K of dissociative ionisation, in eV", "methods_and_checks": ["A threshold is the least energy that an electron has to bring for the parts at rest, with no barrier or resonance calculated, and a negative one means that the step gives out energy. Single points in PySCF, in a triple-zeta basis with diffuse functions (quadruple zeta for CCSD(T)), on ωB97X-D3(BJ) structures, with a shared spin–orbit shift and, unless the value is vertical, zero-point energy. A member may never have been made. Each ion has the lowest form that any start reached. Other isomers weren't searched for, and may lie lower. The check that follows covers only the members that are marked as within it. On 16 measured thresholds of dissociative ionisation (of halomethanes, three hydrides and three carbonyls), ωB97M-V is off by a mean of 0.25 eV (2.1%), which passes the limit of 3% that was set beforehand, as do its trends."], "members": [{"member": "e⁻ + GaH2(OMe) → GaH2⁺ + OCH3 + 2 e⁻", "ωB97M-V": 10.9, "PBE0-D3(BJ)": 10.84, "r²SCAN-D4": 10.96, "B2GP-PLYP-D3(BJ)": 11.03, "CCSD(T)": 11.13}, {"member": "e⁻ + GaH(OMe)2 → GaH(OMe)⁺ + OCH3 + 2 e⁻", "ωB97M-V": 10.86, "PBE0-D3(BJ)": 10.75, "r²SCAN-D4": 10.82, "B2GP-PLYP-D3(BJ)": 10.93, "CCSD(T)": 11.07}, {"member": "e⁻ + Ga(OMe)3 → Ga(OMe)2⁺ + OCH3 + 2 e⁻", "ωB97M-V": 11.04, "PBE0-D3(BJ)": 10.89, "r²SCAN-D4": 10.92, "B2GP-PLYP-D3(BJ)": 11.06, "CCSD(T)": 11.24}], "agreement": {"margin": 0.05, "all methods": {"on_each_member's_sign": {"agree": 3, "disagree": 0}, "on_each_pair's_order": {"agree": 1, "disagree": 0, "too_close_to_tell": 2}}, "PBE0-D3(BJ) against ωB97M-V": {"on_each_member's_sign": {"agree": 3, "disagree": 0}, "on_each_pair's_order": {"agree": 1, "disagree": 0, "too_close_to_tell": 2}, "mean_difference": -0.107, "mean_absolute_difference_as_percent_of_the_mean_size": 1.0, "mean_absolute_difference_in_changes_between_members_as_percent_of_their_mean_size": 50.0}, "r²SCAN-D4 against ωB97M-V": {"on_each_member's_sign": {"agree": 3, "disagree": 0}, "on_each_pair's_order": {"agree": 1, "disagree": 0, "too_close_to_tell": 2}, "mean_difference": -0.0333, "mean_absolute_difference_as_percent_of_the_mean_size": 0.7, "mean_absolute_difference_in_changes_between_members_as_percent_of_their_mean_size": 100.0}, "B2GP-PLYP-D3(BJ) against ωB97M-V": {"on_each_member's_sign": {"agree": 3, "disagree": 0}, "on_each_pair's_order": {"agree": 1, "disagree": 0, "too_close_to_tell": 2}, "mean_difference": 0.0733, "mean_absolute_difference_as_percent_of_the_mean_size": 0.7, "mean_absolute_difference_in_changes_between_members_as_percent_of_their_mean_size": 61.1}, "CCSD(T) against ωB97M-V": {"on_each_member's_sign": {"agree": 3, "disagree": 0}, "on_each_pair's_order": {"agree": 2, "disagree": 0, "too_close_to_tell": 1}, "mean_difference": 0.213, "mean_absolute_difference_as_percent_of_the_mean_size": 2.0, "mean_absolute_difference_in_changes_between_members_as_percent_of_their_mean_size": 16.7}}}, {"quantity": "the threshold at 0 K of dissociative attachment, with the electron on what remains, in eV", "methods_and_checks": ["A threshold is the least energy that an electron has to bring for the parts at rest, with no barrier or resonance calculated, and a negative one means that the step gives out energy. Single points in PySCF, in a triple-zeta basis with diffuse functions (quadruple zeta for CCSD(T)), on ωB97X-D3(BJ) structures, with a shared spin–orbit shift and, unless the value is vertical, zero-point energy. A member may never have been made. Each ion has the lowest form that any start reached. Other isomers weren't searched for, and may lie lower. Thresholds of attachment aren't checked against measurements."], "members": [{"member": "e⁻ + GaH2(OMe) → GaH2⁻ + OCH3", "ωB97M-V": 2.76, "PBE0-D3(BJ)": 2.68, "r²SCAN-D4": 2.69, "B2GP-PLYP-D3(BJ)": 3.0, "CCSD(T)": 2.94}, {"member": "e⁻ + GaH(OMe)2 → GaH(OMe)⁻ + OCH3", "ωB97M-V": 2.25, "PBE0-D3(BJ)": 2.18, "r²SCAN-D4": 2.19, "B2GP-PLYP-D3(BJ)": 2.5, "CCSD(T)": 2.47}, {"member": "e⁻ + Ga(OMe)3 → Ga(OMe)2⁻ + OCH3", "ωB97M-V": 1.38, "PBE0-D3(BJ)": 1.34, "r²SCAN-D4": 1.31, "B2GP-PLYP-D3(BJ)": 1.62, "CCSD(T)": 1.65}], "agreement": {"margin": 0.05, "all methods": {"on_each_member's_sign": {"agree": 3, "disagree": 0}, "on_each_pair's_order": {"agree": 3, "disagree": 0}}, "PBE0-D3(BJ) against ωB97M-V": {"on_each_member's_sign": {"agree": 3, "disagree": 0}, "on_each_pair's_order": {"agree": 3, "disagree": 0}, "mean_difference": -0.0633, "mean_absolute_difference_as_percent_of_the_mean_size": 3.0, "mean_absolute_difference_in_changes_between_members_as_percent_of_their_mean_size": 2.9}, "r²SCAN-D4 against ωB97M-V": {"on_each_member's_sign": {"agree": 3, "disagree": 0}, "on_each_pair's_order": {"agree": 3, "disagree": 0}, "mean_difference": -0.0667, "mean_absolute_difference_as_percent_of_the_mean_size": 3.1, "mean_absolute_difference_in_changes_between_members_as_percent_of_their_mean_size": 0.7}, "B2GP-PLYP-D3(BJ) against ωB97M-V": {"on_each_member's_sign": {"agree": 3, "disagree": 0}, "on_each_pair's_order": {"agree": 3, "disagree": 0}, "mean_difference": 0.243, "mean_absolute_difference_as_percent_of_the_mean_size": 11.4, "mean_absolute_difference_in_changes_between_members_as_percent_of_their_mean_size": 0.7}, "CCSD(T) against ωB97M-V": {"on_each_member's_sign": {"agree": 3, "disagree": 0}, "on_each_pair's_order": {"agree": 3, "disagree": 0}, "mean_difference": 0.223, "mean_absolute_difference_as_percent_of_the_mean_size": 10.5, "mean_absolute_difference_in_changes_between_members_as_percent_of_their_mean_size": 6.5}}}]}